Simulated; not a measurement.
{"series": "on several surfaces: first SiCl₄ binds at X–H and loses Cl as HCl; then the grafted group loses Cl as HCl to another X–H; and in this step the grafted group loses Cl as HCl to another X–H", "what_changes": "the surface", "about": "These values are gathered from the members' own records, and the series may have further members that aren't given here. A pair of members is compared in the methods that have both. The methods disagree on it if two put it in opposite orders, each by more than any stated margin, and it's otherwise too close to tell if one is within that margin. Signs are counted likewise. A percentage is null where the mean size is within the margin. Agreement between methods doesn't show that they're right.", "quantities": [{"quantity": "the largest rise on the whole way from the reactants to the products, any desorption included, in eV", "methods_and_checks": ["Plane-wave PAW DFT on slabs in VASP 6.6.1, with no zero-point terms. A learned potential proposed the structures, r²SCAN+rVV10 converged them, and any other method is a single point on those. This sort of step missed our check against measurements. Against 4 measured apparent activation energies, of silanes with silica's OH and of water with Al–CH₃, with zero-point terms added, r²SCAN+rVV10 was off by 0.27 eV on average (31% of their mean size), and too low in 2. On the same structures the error was 0.26 eV (30%) in HSE06-D3(BJ), 0.28 eV (33%) in rev-vdW-DF2, 0.48 eV (56%) in RPBE. Of 5 differences over 0.3 eV between those cases, r²SCAN+rVV10 had the right sign in 3, and was off by 0.45 eV (55%) on average. One reference was measured in supercritical CO₂, and one is our slope through two measured rates. No barrier of a metal precursor, or on a nitride, was checked. As a rough test of energies, one molecule's ligand exchanges in r²SCAN+rVV10 released this share of a whole cycle's measured heat, which includes the film's condensation: 72% for Al₂O₃. These checks, and any counts of repeated searches, are from calculations in our DFT code, another code. On our DFT code's structures for 81 cases, VASP's barriers and energies differed from that code's by a mean 0.016 eV in r²SCAN+rVV10 (1.4% of their mean size), by 0.009 eV or less in HSE06-D3(BJ) and RPBE (under 1%), and by 0.031 eV in rev-vdW-DF2 (3%). In the 38 quickest of 64 cases that were repeated whole, r²SCAN+rVV10's values differed by a median 0.013 eV (1%). But three of those searches ended with another path or site, and had values up to fourfold, or 1.5 eV, apart. RPBE has no dispersion term, so can put a state that dispersion binds, as it does a large adsorbed molecule, far too high. The methods' agreement is therefore also counted without it."], "members": [{"member": "hydroxylated monoclinic HfO₂(001), with 7.6 bridging OH per nm²", "note": "Its own record lists a doubt.", "r²SCAN+rVV10": 2.26, "HSE06-D3(BJ)": 2.27, "rev-vdW-DF2": 2.0, "RPBE": 1.32}, {"member": "hydroxylated α-Al₂O₃(0001), with 15.3 bridging OH per nm²", "note": "Its own record lists a doubt. A form of the product in the next hollow, for which the graft has to give up one of its two anchors, lies 1.00 eV lower in r²SCAN+rVV10, and isn't counted.", "r²SCAN+rVV10": 0.67, "HSE06-D3(BJ)": 0.65, "rev-vdW-DF2": 0.58, "RPBE": 0.31}], "agreement": {"margin": 0.03, "all methods but RPBE": {"on_each_member's_sign": {"agree": 2, "disagree": 0}, "on_each_pair's_order": {"agree": 1, "disagree": 0}}, "all methods": {"on_each_member's_sign": {"agree": 2, "disagree": 0}, "on_each_pair's_order": {"agree": 1, "disagree": 0}}, "HSE06-D3(BJ) against r²SCAN+rVV10": {"on_each_member's_sign": {"agree": 2, "disagree": 0}, "on_each_pair's_order": {"agree": 1, "disagree": 0}, "mean_difference": -0.005, "mean_absolute_difference_as_percent_of_the_mean_size": 1.0, "mean_absolute_difference_in_changes_between_members_as_percent_of_their_mean_size": 1.9}, "rev-vdW-DF2 against r²SCAN+rVV10": {"on_each_member's_sign": {"agree": 2, "disagree": 0}, "on_each_pair's_order": {"agree": 1, "disagree": 0}, "mean_difference": -0.175, "mean_absolute_difference_as_percent_of_the_mean_size": 11.9, "mean_absolute_difference_in_changes_between_members_as_percent_of_their_mean_size": 10.7}, "RPBE against r²SCAN+rVV10": {"on_each_member's_sign": {"agree": 2, "disagree": 0}, "on_each_pair's_order": {"agree": 1, "disagree": 0}, "mean_difference": -0.65, "mean_absolute_difference_as_percent_of_the_mean_size": 44.4, "mean_absolute_difference_in_changes_between_members_as_percent_of_their_mean_size": 36.5}}}, {"quantity": "the reaction energy, in eV", "methods_and_checks": ["Plane-wave PAW DFT on slabs in VASP 6.6.1, with no zero-point terms. A learned potential proposed the structures, r²SCAN+rVV10 converged them, and any other method is a single point on those. This sort of step missed our check against measurements. Against 4 measured apparent activation energies, of silanes with silica's OH and of water with Al–CH₃, with zero-point terms added, r²SCAN+rVV10 was off by 0.27 eV on average (31% of their mean size), and too low in 2. On the same structures the error was 0.26 eV (30%) in HSE06-D3(BJ), 0.28 eV (33%) in rev-vdW-DF2, 0.48 eV (56%) in RPBE. Of 5 differences over 0.3 eV between those cases, r²SCAN+rVV10 had the right sign in 3, and was off by 0.45 eV (55%) on average. One reference was measured in supercritical CO₂, and one is our slope through two measured rates. No barrier of a metal precursor, or on a nitride, was checked. As a rough test of energies, one molecule's ligand exchanges in r²SCAN+rVV10 released this share of a whole cycle's measured heat, which includes the film's condensation: 72% for Al₂O₃. These checks, and any counts of repeated searches, are from calculations in our DFT code, another code. On our DFT code's structures for 81 cases, VASP's barriers and energies differed from that code's by a mean 0.016 eV in r²SCAN+rVV10 (1.4% of their mean size), by 0.009 eV or less in HSE06-D3(BJ) and RPBE (under 1%), and by 0.031 eV in rev-vdW-DF2 (3%). In the 38 quickest of 64 cases that were repeated whole, r²SCAN+rVV10's values differed by a median 0.013 eV (1%). But three of those searches ended with another path or site, and had values up to fourfold, or 1.5 eV, apart. RPBE has no dispersion term, so can put a state that dispersion binds, as it does a large adsorbed molecule, far too high. The methods' agreement is therefore also counted without it."], "members": [{"member": "hydroxylated monoclinic HfO₂(001), with 7.6 bridging OH per nm²", "note": "Its own record lists a doubt.", "r²SCAN+rVV10": 1.72, "HSE06-D3(BJ)": 1.67, "rev-vdW-DF2": 1.49, "RPBE": 0.54}, {"member": "hydroxylated α-Al₂O₃(0001), with 15.3 bridging OH per nm²", "note": "Its own record lists a doubt. A form of the product in the next hollow, for which the graft has to give up one of its two anchors, lies 1.00 eV lower in r²SCAN+rVV10, and isn't counted.", "r²SCAN+rVV10": 0.67, "HSE06-D3(BJ)": 0.65, "rev-vdW-DF2": 0.58, "RPBE": -0.01}], "agreement": {"margin": 0.03, "all methods but RPBE": {"on_each_member's_sign": {"agree": 2, "disagree": 0}, "on_each_pair's_order": {"agree": 1, "disagree": 0}}, "all methods": {"on_each_member's_sign": {"agree": 1, "disagree": 0, "too_close_to_tell": 1}, "on_each_pair's_order": {"agree": 1, "disagree": 0}}, "HSE06-D3(BJ) against r²SCAN+rVV10": {"on_each_member's_sign": {"agree": 2, "disagree": 0}, "on_each_pair's_order": {"agree": 1, "disagree": 0}, "mean_difference": -0.035, "mean_absolute_difference_as_percent_of_the_mean_size": 2.9, "mean_absolute_difference_in_changes_between_members_as_percent_of_their_mean_size": 2.9}, "rev-vdW-DF2 against r²SCAN+rVV10": {"on_each_member's_sign": {"agree": 2, "disagree": 0}, "on_each_pair's_order": {"agree": 1, "disagree": 0}, "mean_difference": -0.16, "mean_absolute_difference_as_percent_of_the_mean_size": 13.4, "mean_absolute_difference_in_changes_between_members_as_percent_of_their_mean_size": 13.3}, "RPBE against r²SCAN+rVV10": {"on_each_member's_sign": {"agree": 1, "disagree": 0, "too_close_to_tell": 1}, "on_each_pair's_order": {"agree": 1, "disagree": 0}, "mean_difference": -0.93, "mean_absolute_difference_as_percent_of_the_mean_size": 77.8, "mean_absolute_difference_in_changes_between_members_as_percent_of_their_mean_size": 47.6}}}]}